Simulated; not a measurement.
{"formula": "Fe9Ti7O24", "space_group": "P1", "property": "Bader charges", "method": {"name": "r²SCAN+U (U = 2.5 eV on Fe and 1.4 eV on Ti), with Bader's analysis of the density", "program": "our DFT code", "known_error": "In our tests on over 100 crystals, our DFT code's and VASP's mean charges of an element differed by 0.01 e in the median, and by about 0.3 e at most, in perchlorates, where our DFT code's match a calculation with all the electrons."}, "notes": ["Sites are numbered by element in the order of the structure's list, and are given only where an element's atoms differ by 0.05 e or more.", "A Bader charge is not an oxidation state: in a salt it's usually smaller, and in an alloy it also counts how the atoms share the space.", "Our own script averages the atoms' charges, and gives any maximum of the density on a bond between two like atoms of a non-metal or metalloid to those atoms.", "The remaining notes are on the crystal's structure and ground state.", "In our tests on oxides, the gap in r²SCAN with a U missed measured ones by 0.5 eV on average, and was about as often too wide as too narrow.", "r²SCAN+U can choose the wrong magnetic order, or give one to a crystal that really has none."], "caution": "The crystal's structure or ground state is in some doubt; see the notes after the results.", "values": {"mean_charges_e": {"Fe": 1.59, "Ti": 2.35, "O": -1.28}, "charges_of_unlike_sites_e": {"Fe1": 1.5, "Fe2": 1.91, "Fe3": 1.51, "Fe4": 1.51, "Fe5": 1.51, "Fe6": 1.51, "Fe7": 1.5, "Fe8": 1.51, "Fe9": 1.88}, "mean_basin_volumes_Å3": {"Fe": 9.0, "Ti": 7.0, "O": 12.2}}, "structure": {"cell": {"a": 5.103, "b": 5.52, "c": 15.081, "alpha": 83.64, "beta": 90.34, "gamma": 90.99}, "sites": [["Fe", "1a", 0, 0, 0], ["Fe", "1a", -0.0025, 0.0003, 0.7459], ["Fe", "1a", 0.0043, 0.5833, 0.6465], ["Fe", "1a", 0.0154, 0.5729, 0.1464], ["Fe", "1a", 0.0041, 0.0045, 0.4989], ["Fe", "1a", 0.5017, 0.0822, 0.3927], ["Fe", "1a", 0.499, 0.5048, 0.7502], ["Fe", "1a", 0.5083, 0.5019, 0.2486], ["Fe", "1a", 0.5194, 0.5035, 1.0026], ["Ti", "1a", 0.0105, 0.5752, 0.8967], ["Ti", "1a", 0.0031, -0.0066, 0.249], ["Ti", "1a", 0.0034, 0.5851, 0.3949], ["Ti", "1a", 0.5044, 0.0835, 0.145], ["Ti", "1a", 0.5012, 0.5034, 0.4989], ["Ti", "1a", 0.513, 0.0794, 0.8931], ["Ti", "1a", 0.51, 0.0886, 0.6429], ["O", "1a", 0.1401, 0.6417, 0.2804], ["O", "1a", 0.1475, 0.641, 0.7829], ["O", "1a", 0.1794, 0.9388, 0.1259], ["O", "1a", 0.1764, 0.9468, 0.6283], ["O", "1a", 0.1898, 0.3109, 0.4449], ["O", "1a", 0.2011, 0.3016, 0.9417], ["O", "1a", 0.306, 0.7679, 0.4509], ["O", "1a", 0.3294, 0.7934, 0.9425], ["O", "1a", 0.3424, 0.1259, 0.2683], ["O", "1a", 0.3515, 0.1281, 0.7805], ["O", "1a", 0.3832, 0.436, 0.1201], ["O", "1a", 0.3682, 0.4366, 0.6149], ["O", "1a", 0.6304, 0.1355, 0.0243], ["O", "1a", 0.6322, 0.1438, 0.5266], ["O", "1a", 0.667, 0.4522, 0.3749], ["O", "1a", 0.6818, 0.4283, 0.8771], ["O", "1a", 0.6948, 0.8175, 0.6928], ["O", "1a", 0.7043, 0.8172, 0.1917], ["O", "1a", 0.8044, 0.2872, 0.6989], ["O", "1a", 0.8236, 0.2701, 0.198], ["O", "1a", 0.8306, 0.9404, 0.8671], ["O", "1a", 0.8326, 0.6435, 0.5169], ["O", "1a", 0.8666, 0.6416, 0.0161], ["O", "1a", 0.869, 0.9399, 0.3636]], "relaxed_in": "r²SCAN+U (U = 2.5 eV on Fe and 1.4 eV on Ti)", "starting_structure": "a calculated one from the Materials Project"}, "ground_state": {"method": "r²SCAN+U", "program": "our DFT code", "energy_above_hull_meV_per_atom": 15, "magnetic_order": "ferrimagnetic", "kind_of_order_is_decided_in_this_method": false}, "notes_on_the_results": {"notes": ["The remaining notes are on the crystal's structure and ground state.", "Another structure of this formula, one from the Materials Project in space group P1 too but with its atoms arranged differently, lies 6 meV per atom below the crystal.", "The magnetic order is undecided, since the lowest states are too close to rank with confidence."]}, "run_times": {"this_property": ["Our DFT code, r²SCAN+U single point with Bader charges (40 atoms, 100 k-points, spin-polarised): 5.6 min on 16 vCPUs (AMD EPYC)."]}}